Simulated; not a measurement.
{"material": "La₀.₅Y₀.₅GaO₃/PbTiO₃ on SrTiO₃(001)", "family": "junctions of perovskite oxides", "design": {"substrate": "SrTiO3", "face": "001", "first": "La0.5Y0.5GaO3", "second": "PbTiO3"}, "junction": "La₀.₅Y₀.₅GaO₃/PbTiO₃ on SrTiO₃(001)", "structure": "perovskite", "substrate": "SrTiO₃", "face": "(001)", "method": {"program": "dft", "version": "0.2.0 for most permittivities and relaxations of superlattices", "settings": "PAW at 520 eV. Each layer is relaxed in r²SCAN as a strained bulk crystal. Its band edges are those of a dielectric-dependent hybrid, which is PBE0 with its share of exact exchange set once to the inverse of the layer's electronic permittivity in r²SCAN. r²SCAN adds the shifts from a finer k-mesh and from spin–orbit coupling. The potentials at the atoms of an r²SCAN superlattice line up the two layers, whose middles are held while the interfaces relax, and the barriers are the mean of its two interfaces'."}, "check_against_measurements": {"summary": "The barrier for holes was compared with five measured junctions (Schafranek et al., 2011; Treske et al., 2015; Baniecki et al., 2017; Kim et al., 2019; Hoffmann et al., 2026), which are too few for a verdict. Two of the five are photoemission values that their authors think 0.3 and 0.4 eV too small, and two more junctions were left out since laboratories disagree. Its mean error was 0.58 eV in a value, more than the measured values' mean size of 0.34 eV, and 0.43 eV in a change between two junctions, which beats predicting no change (0.73 eV) only through one of the five. Two barriers calculated as 1.1 eV were measured as 0.16 and 0.30 eV, and one calculated as −0.54 eV as 0.15 eV. HSE06, which hadn't been chosen beforehand, did better on the same five, with 0.37 eV in a value and 0.16 eV in a change. The barrier for electrons did worse than predicting no change, with a mean error of 1.2 eV on six junctions, whose values were derived from valence offsets and gaps, or from tunnelling fits that their authors call underestimates (Kim et al., 2017 and 2019; Cho et al., 2021). Alloys and the gaps are unchecked.", "properties": {"barrier for holes": {"bar": "missed, with too few cases, an error in a change of 0.43 eV, against a bar of 0.35 and 0.73 for predicting no change, and an error in a value of 0.58 eV, against a bar of 0.17", "least_change_taken_as_resolved": "0.75 eV"}}, "failed": {"barrier for electrons": "an error in a change of 0.83 eV, against a bar of 0.13 and 0.27 for predicting no change"}}, "warnings": "An alloy is one small ordered cell, the interfaces are undoped, and the atoms don't vibrate. Whether a layer could be grown, or would relax its strain, separate or take another structure, is untested. Each bulk layer keeps a centre of inversion, so a ferroelectric is calculated unpolarised. The superlattice's free planes can polarise. In five junctions with a titanate, barring their moves in the plane changed the r²SCAN line-up by up to 0.05 eV. Relaxed in the DFT code's r²SCAN, eleven alloys' lattice constants lay from 0.1% below to 0.8% above the interpolated ones, so an alloy's strains can be out by that much. Two B cations in equal amounts are in rock-salt order, whose gap may be far from a random alloy's. The layers share an AO plane at one interface and a BO₂ plane at the other, and the barriers are the mean of the two. Those planes leave no charge even where the cations' valences differ, so any electron gas is left out.", "definitions": "The barrier for electrons is the second layer's conduction edge less the first's, and that for holes is the first's valence edge less the second's. Of the four methods, the last is the result, and the only one that the check against measurements speaks of. The substrate only sets the lattice in the plane. Strain is positive under tension, against a lattice that in an alloy is interpolated linearly between calculated ones.", "barriers_from_the_first_layer_into_the_second_eV": {"r²SCAN": {"electrons": -2.0, "holes": -0.601}, "HSE06": {"electrons": -1.826, "holes": -0.993}, "dielectric-dependent hybrid": {"electrons": -2.12, "holes": -1.369}, "that hybrid with spin–orbit coupling": {"electrons": -2.159, "holes": -1.359}}, "calculated_alignment": "straddling (type I)", "layers": [{"material": "La₀.₅Y₀.₅GaO₃", "is_an_ordered_model_of_an_alloy": true, "strains_along_the_cell_vectors_in_the_plane_percent": [1.53, 1.53], "principal_strains_in_the_plane_percent": [1.53, 1.53], "strain_along_the_growth_percent": -1.16, "mean_bonds_A": {"Ga–O": 1.998}, "mean_B_O_B_angles_degrees": {"in the plane": 152.4, "across the plane": 149.5}, "electronic_permittivity_r2scan": 4.43, "share_of_exact_exchange": 0.226, "orbitals_of_the_edges_r2scan": {"valence": {"O 2p": 0.93, "Ga 3d": 0.005, "La 5p": 0.017, "La 5d": 0.034, "La 4f": 0.006}, "conduction": {"O 2s": 0.274, "O 2p": 0.128, "Ga 4s": 0.449, "La 5s": 0.009, "La 6s": 0.072, "La 4f": 0.005, "Y 5s": 0.052, "Y 4d": 0.006}}, "gap_eV": {"r²SCAN": 4.411, "HSE06": 5.44, "dielectric-dependent hybrid": 5.931, "that hybrid with spin–orbit coupling": 5.928}, "structure_before_relaxing_A": {"symbols": ["O", "O", "O", "O", "O", "O", "O", "O", "O", "O", "O", "O", "Ga", "Ga", "Ga", "Ga", "La", "Y", "La", "Y"], "cell": [[5.524, 0.0, 0.0], [0.0, 5.524, 0.0], [0.0, 0.0, 7.625418]], "positions": [[1.2429, 1.5191, -0.190629], [4.0049, 1.2429, 0.190629], [1.5191, 4.2811, -0.190629], [4.2811, 4.0049, 0.190629], [0.276209, 0.0, 1.906355], [2.485791, 2.762, 1.906355], [1.2429, 1.5191, 4.003338], [4.0049, 1.2429, 3.62208], [1.5191, 4.2811, 4.003338], [4.2811, 4.0049, 3.62208], [-0.276209, 0.0, 5.719064], [3.038209, 2.762, 5.719064], [0.0, 0.0, 0.0], [2.762, 2.762, 0.0], [0.0, 0.0, 3.812709], [2.762, 2.762, 3.812709], [2.762, 0.0, 1.906355], [0.0, 2.762, 1.906355], [2.762, 0.0, 5.719064], [0.0, 2.762, 5.719064]]}, "structure_after_relaxing_A": {"symbols": ["O", "O", "O", "O", "O", "O", "O", "O", "O", "O", "O", "O", "Ga", "Ga", "Ga", "Ga", "La", "Y", "La", "Y"], "cell": [[5.524, 0.0, 0.0], [0.0, 5.524, 0.0], [0.0, 0.0, 7.605516]], "positions": [[1.12423, 1.641312, 7.224659], [3.945037, 1.183939, 0.330464], [1.578963, 4.340061, 7.275052], [4.39977, 3.882688, 0.380857], [0.427728, 0.210211, 1.901379], [2.205933, 2.818322, 1.901379], [1.12423, 1.641312, 4.183615], [3.945037, 1.183939, 3.472294], [1.578963, 4.340061, 4.133222], [4.39977, 3.882688, 3.421901], [5.096272, -0.210211, 5.704137], [3.318067, 2.705678, 5.704137], [0.0, 0.0, -0.0], [2.762, 2.762, -0.0], [0.0, 0.0, 3.802758], [2.762, 2.762, 3.802758], [2.80163, -0.22355, 1.901379], [-0.064001, 2.479912, 1.901379], [2.72237, 0.22355, 5.704137], [0.064001, 3.044088, 5.704137]]}}, {"material": "PbTiO₃", "is_an_ordered_model_of_an_alloy": false, "strains_along_the_cell_vectors_in_the_plane_percent": [-0.72, -0.72], "principal_strains_in_the_plane_percent": [-0.72, -0.72], "strain_along_the_growth_percent": 0.75, "mean_bonds_A": {"Ti–O": 1.966}, "mean_B_O_B_angles_degrees": {"in the plane": 171.3, "across the plane": 179.8}, "electronic_permittivity_r2scan": 7.59, "share_of_exact_exchange": 0.132, "orbitals_of_the_edges_r2scan": {"valence": {"O 2p": 0.729, "Pb 6s": 0.269}, "conduction": {"Ti 3d": 0.999}}, "gap_eV": {"r²SCAN": 1.809, "HSE06": 2.621, "dielectric-dependent hybrid": 2.442, "that hybrid with spin–orbit coupling": 2.41}, "structure_before_relaxing_A": {"symbols": ["O", "O", "O", "O", "O", "O", "O", "O", "O", "O", "O", "O", "Ti", "Ti", "Ti", "Ti", "Pb", "Pb", "Pb", "Pb"], "cell": [[5.524, 0.0, 0.0], [0.0, 5.524, 0.0], [0.0, 0.0, 7.903139]], "positions": [[1.2429, 1.5191, -0.197571], [4.0049, 1.2429, 0.197571], [1.5191, 4.2811, -0.197571], [4.2811, 4.0049, 0.197571], [0.276211, 0.0, 1.975785], [2.485789, 2.762, 1.975785], [1.5191, 1.2429, 4.14914], [4.2811, 1.5191, 3.753999], [1.2429, 4.0049, 4.14914], [4.0049, 4.2811, 3.753999], [-0.276211, 0.0, 5.927354], [3.038211, 2.762, 5.927354], [0.0, 0.0, 0.0], [2.762, 2.762, 0.0], [0.0, 0.0, 3.951569], [2.762, 2.762, 3.951569], [2.762, 0.0, 1.975785], [0.0, 2.762, 1.975785], [2.762, 0.0, 5.927354], [0.0, 2.762, 5.927354]]}, "structure_after_relaxing_A": {"symbols": ["O", "O", "O", "O", "O", "O", "O", "O", "O", "O", "O", "O", "Ti", "Ti", "Ti", "Ti", "Pb", "Pb", "Pb", "Pb"], "cell": [[5.524, 0.0, 0.0], [0.0, 5.524, 0.0], [0.0, -0.000672, 7.927784]], "positions": [[1.275947, 1.485381, 7.925175], [4.037947, 1.275946, 0.002609], [1.486053, 4.247381, 7.925175], [4.248053, 4.037946, 0.002609], [0.004009, -0.000168, 1.981946], [2.757991, 2.761832, 1.981946], [1.486053, 1.27561, 3.966501], [4.248053, 1.485717, 3.961283], [1.275947, 4.03761, 3.966501], [4.037947, 4.247717, 3.961283], [5.519991, -0.000504, 5.945838], [2.766009, 2.761496, 5.945838], [-0.0, -0.0, -0.0], [2.762, 2.762, -0.0], [0.0, -0.000336, 3.963892], [2.762, 2.761664, 3.963892], [2.761705, -0.000168, 1.981946], [0.000295, 2.761832, 1.981946], [2.762295, -0.000504, 5.945838], [-0.000295, 2.761496, 5.945838]]}}], "superlattice": {"thicknesses_A": {"La₀.₅Y₀.₅GaO₃": 20.9, "PbTiO₃": 25.8}, "atoms_held": [1, 3, 6, 8, 11, 14, 17, 20, 23, 26, 29, 31, 34, 36, 39, 42, 45, 48, 51, 53, 56, 59, 63, 66, 70, 73, 76, 79, 82, 85, 89, 92, 95, 98, 102, 105, 108, 111, 115, 118], "structure_before_relaxing_A": {"symbols": ["O", "O", "O", "O", "O", "O", "O", "O", "O", "O", "O", "O", "O", "O", "O", "O", "O", "O", "O", "O", "O", "O", "O", "O", "O", "O", "O", "O", "O", "O", "O", "O", "O", "Ga", "Ga", "Ga", "Ga", "Ga", "Ga", "Ga", "Ga", "Ga", "Ga", "Ga", "La", "La", "La", "Y", "Y", "Y", "La", "La", "Y", "Y", "Y", "O", "O", "O", "O", "O", "O", "O", "O", "O", "O", "O", "O", "O", "O", "O", "O", "O", "O", "O", "O", "O", "O", "O", "O", "O", "O", "O", "O", "O", "O", "O", "O", "O", "O", "O", "O", "O", "O", "O", "Ti", "Ti", "Ti", "Ti", "Ti", "Ti", "Ti", "Ti", "Ti", "Ti", "Ti", "Ti", "Ti", "Pb", "Pb", "Pb", "Pb", "Pb", "Pb", "Pb", "Pb", "Pb", "Pb", "Pb", "Pb", "Pb"], "cell": [[5.524, 0.0, 0.0], [0.0, 5.524, 0.0], [0.0, -0.002184, 46.680467]], "positions": [[1.12423, 1.639128, 46.29961], [1.12423, 1.641312, 7.224659], [1.12423, 1.641312, 14.830175], [3.945037, 1.183939, 7.93598], [3.945037, 1.183939, 15.541496], [1.578963, 4.337877, 46.350003], [1.578963, 4.340061, 7.275052], [1.578963, 4.340061, 14.880568], [4.39977, 3.882688, 7.986373], [4.39977, 3.882688, 15.591889], [0.427728, 0.210211, 1.901379], [0.427728, 0.210211, 9.506895], [0.427728, 0.210211, 17.112411], [2.205933, 2.818322, 1.901379], [2.205933, 2.818322, 9.506895], [2.205933, 2.818322, 17.112411], [1.12423, 1.641312, 4.183615], [1.12423, 1.641312, 11.789131], [1.12423, 1.641312, 19.394647], [3.945037, 1.183939, 3.472294], [3.945037, 1.183939, 11.07781], [3.945037, 1.183939, 18.683326], [1.578963, 4.340061, 4.133222], [1.578963, 4.340061, 11.738738], [1.578963, 4.340061, 19.344254], [4.39977, 3.882688, 3.421901], [4.39977, 3.882688, 11.027417], [4.39977, 3.882688, 18.632933], [5.096272, 5.313789, 5.704137], [5.096272, 5.313789, 13.309653], [3.318067, 2.705678, 5.704137], [3.318067, 2.705678, 13.309653], [3.318067, 2.705678, 20.915169], [0.0, 0.0, 0.0], [0.0, 0.0, 7.605516], [0.0, 0.0, 15.211032], [2.762, 2.762, 7.605516], [2.762, 2.762, 15.211032], [0.0, 0.0, 3.802758], [0.0, 0.0, 11.408274], [0.0, 0.0, 19.01379], [2.762, 2.762, 3.802758], [2.762, 2.762, 11.408274], [2.762, 2.762, 19.01379], [2.80163, 5.30045, 1.901379], [2.80163, 5.30045, 9.506895], [2.80163, 5.30045, 17.112411], [5.459999, 2.479912, 1.901379], [5.459999, 2.479912, 9.506895], [5.459999, 2.479912, 17.112411], [2.72237, 0.22355, 5.704137], [2.72237, 0.22355, 13.309653], [0.064001, 3.044088, 5.704137], [0.064001, 3.044088, 13.309653], [0.064001, 3.044088, 20.915169], [1.275947, 1.485885, 22.894506], [1.275947, 1.485213, 30.82229], [1.275947, 1.484541, 38.750074], [4.037947, 1.275778, 22.899724], [4.037947, 1.275106, 30.827508], [4.037947, 1.274434, 38.755292], [4.037947, 1.275946, 0.002609], [1.486053, 4.247885, 22.894506], [1.486053, 4.247213, 30.82229], [1.486053, 4.246541, 38.750074], [4.248053, 4.037778, 22.899724], [4.248053, 4.037106, 30.827508], [4.248053, 4.036434, 38.755292], [4.248053, 4.037946, 0.002609], [0.004009, -0.000336, 24.879061], [0.004009, -0.001008, 32.806845], [0.004009, -0.00168, 40.734629], [2.757991, 2.761664, 24.879061], [2.757991, 2.760992, 32.806845], [2.757991, 2.76032, 40.734629], [1.486053, 1.275442, 26.863616], [1.486053, 1.27477, 34.7914], [1.486053, 1.274098, 42.719184], [4.248053, 1.485549, 26.858398], [4.248053, 1.484877, 34.786182], [4.248053, 1.484205, 42.713966], [1.275947, 4.037442, 26.863616], [1.275947, 4.03677, 34.7914], [1.275947, 4.036098, 42.719184], [4.037947, 4.247549, 26.858398], [4.037947, 4.246877, 34.786182], [4.037947, 4.246205, 42.713966], [5.519991, 0.0, 20.915169], [5.519991, -0.000672, 28.842953], [5.519991, -0.001344, 36.770737], [5.519991, -0.002016, 44.698521], [2.766009, 2.761328, 28.842953], [2.766009, 2.760656, 36.770737], [2.766009, 2.759984, 44.698521], [0.0, -0.000168, 22.897115], [0.0, -0.00084, 30.824899], [0.0, -0.001512, 38.752683], [2.762, 2.761832, 22.897115], [2.762, 2.76116, 30.824899], [2.762, 2.760488, 38.752683], [2.762, 2.762, 0.0], [0.0, -0.000504, 26.861007], [0.0, -0.001176, 34.788791], [0.0, -0.001848, 42.716575], [2.762, 2.761496, 26.861007], [2.762, 2.760824, 34.788791], [2.762, 2.760152, 42.716575], [2.761705, -0.000336, 24.879061], [2.761705, -0.001008, 32.806845], [2.761705, -0.00168, 40.734629], [0.000295, 2.761664, 24.879061], [0.000295, 2.760992, 32.806845], [0.000295, 2.76032, 40.734629], [2.762295, 0.0, 20.915169], [2.762295, -0.000672, 28.842953], [2.762295, -0.001344, 36.770737], [2.762295, -0.002016, 44.698521], [5.523705, 2.761328, 28.842953], [5.523705, 2.760656, 36.770737], [5.523705, 2.759984, 44.698521]]}, "structure_after_relaxing_A": {"symbols": ["O", "O", "O", "O", "O", "O", "O", "O", "O", "O", "O", "O", "O", "O", "O", "O", "O", "O", "O", "O", "O", "O", "O", "O", "O", "O", "O", "O", "O", "O", "O", "O", "O", "Ga", "Ga", "Ga", "Ga", "Ga", "Ga", "Ga", "Ga", "Ga", "Ga", "Ga", "La", "La", "La", "Y", "Y", "Y", "La", "La", "Y", "Y", "Y", "O", "O", "O", "O", "O", "O", "O", "O", "O", "O", "O", "O", "O", "O", "O", "O", "O", "O", "O", "O", "O", "O", "O", "O", "O", "O", "O", "O", "O", "O", "O", "O", "O", "O", "O", "O", "O", "O", "O", "Ti", "Ti", "Ti", "Ti", "Ti", "Ti", "Ti", "Ti", "Ti", "Ti", "Ti", "Ti", "Ti", "Pb", "Pb", "Pb", "Pb", "Pb", "Pb", "Pb", "Pb", "Pb", "Pb", "Pb", "Pb", "Pb"], "cell": [[5.524, 0.0, 0.0], [0.0, 5.524, 0.0], [0.0, -0.002184, 46.680467]], "positions": [[1.242056, 1.541916, 46.553167], [1.12423, 1.641312, 7.224659], [1.115917, 1.644618, 14.826627], [3.945037, 1.183939, 7.93598], [3.932514, 1.176481, 15.543296], [1.604983, 4.312043, 46.531687], [1.578963, 4.340061, 7.275052], [1.576764, 4.342675, 14.88351], [4.39977, 3.882688, 7.986373], [4.392316, 3.884995, 15.606868], [0.389618, 0.187193, 1.930992], [0.427728, 0.210211, 9.506895], [0.418453, 0.21124, 17.11096], [2.265868, 2.805576, 1.927367], [2.205933, 2.818322, 9.506895], [2.207193, 2.809451, 17.1077], [1.1201, 1.65644, 4.176173], [1.12423, 1.641312, 11.789131], [1.072301, 1.662617, 19.368635], [3.944403, 1.191407, 3.484157], [3.945037, 1.183939, 11.07781], [3.954813, 1.213625, 18.676019], [1.5931, 4.351135, 4.1268], [1.578963, 4.340061, 11.738738], [1.510714, 4.288552, 19.311657], [4.406678, 3.878938, 3.436304], [4.39977, 3.882688, 11.027417], [4.381736, 3.887093, 18.692582], [5.099155, 5.315225, 5.707087], [5.096272, 5.313789, 13.309653], [3.320354, 2.708559, 5.714263], [3.318067, 2.705678, 13.309653], [3.233404, 2.743573, 20.939669], [0.009707, -0.089308, -0.004932], [0.0, -0.0, 7.605516], [-0.005568, 0.003639, 15.213195], [2.762, 2.762, 7.605516], [2.758656, 2.760942, 15.213044], [-0.006593, -0.004175, 3.811485], [0.0, 0.0, 11.408274], [-0.006476, 0.018125, 19.014607], [2.778076, 2.778266, 3.825785], [2.762, 2.762, 11.408274], [2.724855, 2.735396, 19.012755], [2.79307, 5.338862, 1.883766], [2.80163, 5.30045, 9.506895], [2.793972, 5.29862, 17.133471], [5.477246, 2.474455, 1.928344], [5.459999, 2.479912, 9.506895], [5.454324, 2.487514, 17.125448], [2.721447, 0.227923, 5.705054], [2.72237, 0.22355, 13.309653], [0.065688, 3.045698, 5.71014], [0.064001, 3.044088, 13.309653], [0.021039, 3.067674, 20.847618], [1.13793, 1.557786, 22.542579], [1.275947, 1.485213, 30.82229], [1.295123, 1.511415, 38.715882], [3.968725, 1.200689, 23.032483], [4.037947, 1.275106, 30.827508], [4.087403, 1.367632, 38.784629], [4.04052, 1.29299, 0.304388], [1.453644, 4.174566, 22.641987], [1.486053, 4.247213, 30.82229], [1.48079, 4.276942, 38.721989], [4.297311, 3.949547, 23.006881], [4.248053, 4.037106, 30.827508], [4.206632, 4.122097, 38.777415], [4.333682, 3.942145, 0.378502], [0.152664, -0.062478, 24.838553], [0.004009, -0.001008, 32.806845], [0.095056, 0.080202, 40.734517], [2.600153, 2.670373, 24.846918], [2.757991, 2.760992, 32.806845], [2.685479, 2.837336, 40.74058], [1.42628, 1.285736, 26.915377], [1.486053, 1.27477, 34.7914], [1.372953, 1.441617, 42.80451], [4.142401, 1.326891, 26.779465], [4.248053, 1.484877, 34.786182], [4.177512, 1.453139, 42.637198], [1.326444, 4.0449, 26.907218], [1.275947, 4.03677, 34.7914], [1.406035, 4.209328, 42.804799], [4.127374, 4.10249, 26.777022], [4.037947, 4.246877, 34.786182], [4.119628, 4.201873, 42.637364], [5.209769, -0.180505, 20.958904], [5.465371, -0.06154, 28.834066], [5.519991, -0.001344, 36.770737], [5.36351, 0.058143, 44.705862], [2.807204, 2.701643, 28.834436], [2.766009, 2.760656, 36.770737], [2.944217, 2.814068, 44.715663], [-0.03964, 0.146734, 22.838704], [0.0, -0.00084, 30.824899], [-0.004449, -0.086356, 38.766528], [2.819697, 2.881881, 22.822099], [2.762, 2.76116, 30.824899], [2.742515, 2.678481, 38.744027], [2.702121, 2.693062, -0.024872], [0.035063, 0.093838, 26.838988], [0.0, -0.001176, 34.788791], [-0.04173, -0.109621, 42.763134], [2.76624, 2.858791, 26.833953], [2.762, 2.760824, 34.788791], [2.755185, 2.65427, 42.702793], [2.799762, 0.180645, 24.920372], [2.761705, -0.001008, 32.806845], [2.705449, -0.194407, 40.730118], [0.056544, 2.947886, 24.85761], [0.000295, 2.760992, 32.806845], [-0.02597, 2.557333, 40.734248], [2.697054, 0.157645, 20.884853], [2.805585, 0.134875, 28.846868], [2.762295, -0.001344, 36.770737], [2.695412, -0.160727, 44.650238], [5.532014, 2.896506, 28.842146], [5.523705, 2.760656, 36.770737], [5.481704, 2.587413, 44.703552]]}}, "run_times": ["r²SCAN relaxation of a strained layer in the DFT code, 4 runs (20 atoms): 33 to 89 s each on 16 vCPUs (AMD EPYC).", "r²SCAN bands and permittivity of a strained layer in the DFT code, 2 runs (20 atoms): 157 to 170 s each on 16 vCPUs (Intel Xeon).", "r²SCAN, HSE06, dielectric-dependent hybrid and spin–orbit levels of a strained layer in the DFT code, 2 runs (20 atoms): 142 to 218 s each on 16 vCPUs (AMD EPYC, Intel Xeon).", "r²SCAN relaxation of the superlattice (120 atoms): 648 s on 16 vCPUs (Intel Xeon)."]}